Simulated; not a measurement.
{"formula": "Fe7C3", "space_group": "Pnma", "property": "the elastic constants, and the bulk, shear and Young's moduli", "method": {"name": "small strains, starting from the crystal as relaxed in revPBE", "program": "our DFT code", "run_in": "revPBE", "as_run": ["Our DFT code strained the relaxed crystal, in revPBE."], "in_general": "The cell is strained slightly along each independent direction, its atoms are relaxed, and the elastic constants are read from the stresses, in the ground state's own method and magnetic order. The moduli are Hill's means for a dense polycrystal at 0 K. They say how a perfect crystal gives at first, and nothing of when it yields or breaks. Our DFT code, VASP or ABINIT gives the forces and stresses, and our own scripts fit the constants to them. Outside our DFT code they also relax the atoms, and they correct VASP's stress for its cutoff."}, "notes": ["Our DFT code strained the relaxed crystal, in revPBE."], "caution": "Some of these results are doubtful; see the notes after them.", "values": {"bulk_modulus_in_GPa": 227, "shear_modulus_in_GPa": 90, "Young's_modulus_in_GPa": 239}, "structure": {"cell": {"a": 4.541, "b": 6.892, "c": 11.795}, "sites": [["Fe", "4c", 0.0838, 0.25, 0.1275], ["Fe", "4c", 0.2713, 0.25, 0.9127], ["Fe", "4c", 0.293, 0.25, 0.6983], ["Fe", "8d", 0.0655, 0.0637, 0.3083], ["Fe", "8d", 0.2481, 0.5672, 0.0153], ["C", "4c", 0.4709, 0.25, 0.0624], ["C", "8d", 0.0388, 0.0253, 0.8527]], "relaxed_in": "revPBE", "starting_structure": "a calculated one from the Materials Project"}, "notes_on_the_results": {"notes": ["Elastic constants in GPa (atoms relaxed under strains of about 2%, x along a and y in the plane of a and b): C₁₁ = 343, C₁₂ = 157, C₁₃ = 156, C₂₂ = 380, C₂₃ = 151, C₃₃ = 396, C₄₄ = 105, C₅₅ = 96.2, C₆₆ = 51.6.", "A polycrystal, by Hill's mean: bulk modulus 227 GPa, shear modulus 90.3 GPa, Young's modulus 239 GPa, Poisson's ratio 0.32.", "A strain moves atoms by up to 0.08 Å, so a constant may depend on the strain's size."]}, "run_times": {"this_calculation": ["Our DFT code, revPBE relaxation in a fixed cell for the elastic constants, 7 runs (40 atoms, 280 k-points, spin-polarised): from 16 min to 33 min (both of those: 6 steps) on 16 vCPUs, summing to 2.5 h.", "Our DFT code, revPBE single point for the elastic constants (40 atoms, 280 k-points, spin-polarised): 2.0 min on 16 vCPUs (AMD EPYC).", "Together these used 41 vCPU-hours."]}}